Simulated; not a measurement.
{"formula": "Ba(SH)2", "space_group": "P-3m1", "property": "effective masses", "method": {"name": "r²SCAN+rVV10 without spin–orbit coupling or phonons, as the bare bands' conductivity masses, averaged over each edge's carriers at 300 K", "program": "The DFT code and BoltzTraP2 26.3.1", "known_error": "In our tests against HSE06 with spin–orbit coupling, r²SCAN's mean masses were 8% off for the electrons of 12 semiconductors and 13% off for the holes of nine, which were mostly too light."}, "notes": ["A carrier's mass is the harmonic mean over directions.", "The distance to the next band is the least at one k-point, among the states within 0.1 eV of the edge.", "The remaining notes are on the crystal's structure and ground state.", "The gap in r²SCAN+rVV10 is typically 20 to 30% too narrow, by our tests."], "structure": {"cell": {"a": 4.946, "c": 5.799}, "sites": [["Ba", "1a", 0, 0, 0], ["H", "2d", "1/3", "2/3", 0.4728], ["S", "2d", "1/3", "2/3", 0.2412]], "relaxed_in": "r²SCAN+rVV10", "starting_structure": "a calculated one, made by putting other elements into a structure from the Materials Project or the Crystallography Open Database and relaxing it with the learned potential PET-OMat"}, "values": {"electron_mass_mₑ": 0.66, "electron_masses_by_direction_mₑ": {"in the ab plane": 0.7, "along c": 0.59}, "electron_density_of_states_mass_mₑ": 1.6, "effective_density_of_conduction_states_at_300_K_per_cm3": 4.9e+19, "conduction_bottom_at": "M", "distance_to_the_next_conduction_band_eV": 1.34, "hole_mass_mₑ": 1.2, "hole_masses_by_direction_mₑ": {"in the ab plane": 1.1, "along c": 1.4}, "hole_density_of_states_mass_mₑ": 2.3, "effective_density_of_valence_states_at_300_K_per_cm3": 8.7e+19, "valence_top_at": "K", "distance_to_the_next_valence_band_eV": 0.0}, "ground_state": {"method": "r²SCAN+rVV10", "program": "dft", "energy_above_hull_meV_per_atom": 71, "magnetic_order": "none"}, "notes_on_the_results": {"notes": ["The remaining notes are on the crystal's structure and ground state.", "The crystal lies 71 meV per atom above another structure of this formula, one from our own calculations in space group P2_1/c."]}, "run_times": {"this_property": ["r²SCAN+rVV10 single point with band energies, 6 runs (5 atoms, 100 k-points): from 5 s (bands at 60 k-points) to 18 s (bands at 274 k-points) on 4 vCPUs, summing to 54 s.", "BoltzTraP2, band interpolation and Boltzmann transport (5 atoms, 3 bands, 573 irreducible k-points): 41 s on 4 vCPUs (AMD EPYC).", "Together these used 6.3 vCPU-minutes."]}}